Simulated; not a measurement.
{"formula": "PtGe2", "space_group": "P2_1/c", "property": "Bader charges", "method": {"name": "r²SCAN, with Bader's analysis of the density", "program": "our DFT code", "known_error": "In our tests on over 100 crystals, our DFT code's and VASP's mean charges of an element differed by 0.01 e in the median, and by about 0.3 e at most, in perchlorates, where our DFT code's match a calculation with all the electrons."}, "notes": ["A Bader charge is not an oxidation state: in a salt it's usually smaller, and in an alloy it also counts how the atoms share the space.", "Our own script averages the atoms' charges, and gives any maximum of the density on a bond between two like atoms of a non-metal or metalloid to those atoms.", "Electrons between the atoms, as in an electride, count as an atom's unless the density has a maximum there.", "The values leave out spin–orbit coupling."], "structure": {"cell": {"a": 6.279, "b": 6.168, "c": 6.309, "beta": 115.59}, "sites": [["Pt", "4e", 0.2304, 0.0016, 0.2066], ["Ge", "4e", 0.1581, 0.6262, 0.307], ["Ge", "4e", 0.3519, 0.1254, 0.6284]], "relaxed_in": "r²SCAN", "starting_structure": "a calculated one from the Alexandria database"}, "values": {"mean_charges_e": {"Pt": -0.91, "Ge": 0.45}, "mean_basin_volumes_Å3": {"Pt": 21.4, "Ge": 16.8}}, "ground_state": {"method": "r²SCAN", "program": "our DFT code", "energy_above_hull_meV_per_atom": 18, "magnetic_order": "none"}, "run_times": {"this_property": ["Our DFT code, r²SCAN single point with Bader charges (12 atoms, 384 k-points): 20 s on 16 vCPUs (AMD EPYC)."]}}